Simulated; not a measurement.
{"formula": "LiAcBiH", "space_group": "P3m1", "property": "relaxed structure and formation energy", "method": {"name": "r²SCAN", "program": "our DFT code", "known_error": "On compounds other than oxides and halides in our tests, it missed measured formation enthalpies by 0.06 eV per atom and volumes by 1.6% on average."}, "notes": ["A learned potential took the relaxation's first steps, and DFT finished it. No distortion of lower symmetry was looked for, except any that an order of spins or orbitals brings, so the crystal may be unstable against one.", "The values with spin–orbit coupling rest on a further run, with no atom moved. All the others leave it out. In our tests on six compounds, our DFT code and VASP differed by 0.01 eV per atom on average in the coupling's effect on the formation energy.", "The hull is built from a list of measured and predicted phases of these elements, in the same method. Most of those were relaxed by a learned potential and then loosely by DFT, which in a few left the potential's cell as it was.", "Without spin–orbit coupling, which lowers free atoms of Tl, Pb, Bi and Po, the cohesive energy is too high.", "The formation energy leaves out zero-point energy, which matters with so much hydrogen.", "The formation energy is relative to bcc Li, fcc Ac, rhombohedral Bi and H₂ molecules.", "Our list of phases has no other structure of this formula, so none was compared.", "Actinium has no stable isotope, so this crystal is radioactive.", "Without spin–orbit coupling, the gap in r²SCAN of a compound of Pb, Bi or Po can be far wider than the real one, as it is in PbTe and Bi₂Te₃.", "With spin–orbit coupling a gap in r²SCAN is usually too narrow, so it needn't be nearer the real one than the gap without."], "structure": {"cell": {"a": 4.652, "c": 4.719}, "sites": [["Li", "1a", 0, 0, 0], ["Ac", "1b", "1/3", "2/3", 0.4505], ["Bi", "1c", "2/3", "1/3", 0.9377], ["H", "1a", 0, 0, 0.4142]], "relaxed_in": "r²SCAN", "before_relaxation": {"source": "a calculated one from the Alexandria database", "space_group": "P3m1", "cell": {"a": 4.663, "c": 4.688}, "sites": [["Li", "1a", 0, 0, 0], ["Ac", "1b", "1/3", "2/3", 0.4536], ["Bi", "1c", "2/3", "1/3", 0.9414], ["H", "1a", 0, 0, 0.4203]]}}, "values": {"formation_energy_eV_per_atom": -0.944, "energy_above_hull_meV_per_atom": 0, "cohesive_energy_eV_per_atom": 3.37, "band_gap_eV": 1.6, "gap_is_direct": true, "least_direct_gap_eV": 1.6, "density_g_per_cm3": 8.33, "volume_Å3_per_atom": 22.12, "magnetic_order": "none", "formation_energy_with_spin_orbit_eV_per_atom": -0.929, "band_gap_with_spin_orbit_eV": 1.18, "least_direct_gap_with_spin_orbit_eV": 1.31, "dimensions_of_bonding": 3, "is_polar": true, "nearest_neighbours_Å": {"Li–H": 1.95, "Ac–H": 2.69, "Li–Bi": 2.7}, "neighbours": {"Li": "1 H at 1.95 Å, 3 Bi at 2.70 Å and 3 Ac at 3.43 Å", "Ac": "3 H at 2.69 Å, 3 Li at 3.43 Å and 6 Bi (3 at 3.54 and 3 at 3.62 Å)", "Bi": "3 Li at 2.70 Å and 6 Ac (3 at 3.54 and 3 at 3.62 Å)", "H": "1 Li at 1.95 Å and 3 Ac at 2.69 Å"}, "lowest_mixture_of_other_formulas": [{"formula": "AcBi", "space_group": "Fm-3m", "share_of_atoms": 0.5, "formation_energy_eV_per_atom": -1.3, "structure_is_by_analogy": true}, {"formula": "LiH", "space_group": "Fm-3m", "share_of_atoms": 0.5, "formation_energy_eV_per_atom": -0.468, "structure_is_from": "the Materials Project"}], "energy_above_that_mixture_meV_per_atom": -60}, "notes_on_the_results": {"notes": ["Through its 3 H, Ac shares corners with 6 Ac (Ac–H–Ac 120°). That count leaves out Li and Bi.", "The relaxed crystal is itself among the listed phases, one from Alexandria.", "No moments survive from a start with parallel spins.", "The band gap is direct, at Γ."]}, "run_times": {"relaxation_and_ground_state": ["The learned potential PET-MAD, first guess at the structure, which DFT may not use (4 atoms): 12 s on 4 vCPUs (Intel Xeon).", "Our DFT code, r²SCAN single point, 3 runs (4 atoms): from 4 s (5×5×5 k-mesh) to 19 s (5×5×5 k-mesh, spin-polarised) on 4 vCPUs (Intel Xeon), summing to 33 s.", "Our DFT code, r²SCAN relaxation (4 atoms, 5×5×5 k-mesh, 7 steps): 28 s on 4 vCPUs (Intel Xeon).", "Our DFT code, r²SCAN single point with band energies, 2 runs (4 atoms, 5×5×5 k-mesh): 5 s (bands at 9 k-points) and 14 s (bands at 100 k-points) on 4 vCPUs (Intel Xeon).", "Our DFT code, r²SCAN+SOC single point with band energies (4 atoms, 5×5×5 k-mesh, bands at 8 k-points): 8 s on 4 vCPUs (AMD EPYC).", "Our DFT code, r²SCAN+SOC single point with band energies (4 atoms, 5×5×5 k-mesh, with a search for the band edges over many further k-points): 23 s on 16 vCPUs (Intel Xeon).", "Together these used 13 vCPU-minutes."]}}